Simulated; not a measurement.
{"formula": "K2CN2", "space_group": "C2/m", "property": "lattice thermal conductivity", "of": {"temperature_K": 600}, "method": {"name": "the phonons' Boltzmann equation with three-phonon, four-phonon and isotope scattering, and wave-like tunnelling between branches, on forces from r²SCAN", "program": "The DFT code, phono3py 4.13 and FourPhonon 1.3, with our own scripts for the force constants", "known_error": "In our tests near 300 K, some in PBEsol, crystals that were too anharmonic for this method or had imaginary modes came out at 0.3 to 4 times the measured value."}, "notes": ["The crystal is taken as perfectly ordered, and any mixing of its elements on one kind of site, as in a solid solution, would usually lower the conductivity, and greatly if their masses differ widely.", "Wavevectors q are in the reciprocal axes of the conventional cell.", "The remaining notes are on the crystal's structure and ground state.", "The gap in r²SCAN is typically 20 to 30% too narrow, by our tests."], "caution": "Some of these results are doubtful; see the notes after them.", "structure": {"cell": {"a": 5.784, "b": 5.686, "c": 5.74, "beta": 108.41}, "sites": [["K", "4i", 0.3239, 0, 0.7127], ["C", "2a", 0, 0, 0], ["N", "4i", 0.1606, 0, 0.2021]], "relaxed_in": "r²SCAN", "starting_structure": "a calculated one from the Materials Project"}, "values": {"conductivity_W_per_m_K": null}, "ground_state": {"method": "r²SCAN", "program": "dft", "energy_above_hull_meV_per_atom": 0, "magnetic_order": "none"}, "notes_on_the_results": {"notes": ["The conductivity isn't settled, since the calculation gives its phonons a mean width of 25.4% of their frequencies, counting none as over 100%, which is too wide for the method, whose limit is 8%. That width may be the method's error, since the crystal has stiff bonds, with phonons up to 2089 cm⁻¹, and where such bonds swing, as in a molecular ion, this method can overstate four-phonon scattering. Without four-phonon scattering, whose calculated rates are unsure once they are so high, the mean width would be 4.4%. The fitted force constants give no imaginary phonon.", "The solution itself came to 1.46 W/(m K), as a mean over directions. That and the figures below may be far off, and count as no values. In our tests, crystals that were too anharmonic mostly came out at 0.4 to 0.9 times their measured conductivities, but CuI at 4 times. The force constants were fitted to the forces in 218 randomly displaced supercells, with Born charges found by perturbation theory with r²SCAN.", "By direction, the solution came to 1.24 W/(m K) along a, 1.01 along b and 1.73 along c, and its principal values are 0.99, 1.01 and 2.40. The lowest lies 25° from a.", "The heat capacity is 2.03 MJ/(m³ K). In displacements as large as classical thermal motion's, the cubic forces are 28% of the harmonic ones. The strongest bonds set that figure, which says little of a loosely held atom. Over all the modes, most of which carry little heat, the phonons' widths are on average 25.4% of their frequencies, and would be 4.4% without four-phonon scattering. Four-phonon collisions make 47% of the scattering of those that carry the heat.", "Half of the heat is carried by phonons below 72 cm⁻¹, and nine tenths below 139, in a spectrum that reaches 2089 and whose widest gap runs from 1273 to 1989. Half is carried by free paths of over 2.2 nm, in modes that hold 3.2% of the heat capacity. Half is carried by phonons that are faster than 2.7 km/s, and half by those that live longer than 0.76 ps. These medians follow whichever modes still carry the heat, so more scattering can raise them. Those figures are of the mean over directions. In the worst one, half of the heat is carried by modes that hold 1.4% of the heat capacity, and the carriers' velocities have a median component that way of 2.0 km/s, and their lifetimes a median of 0.91 ps. In the best, those are 2.3%, 2.4 km/s and 0.65 ps.", "By frequency, in steps of 20 cm⁻¹ from zero, the shares of the heat are 10, 16, 14, 15, 14, 11, 10 and 6%, with 4% above 160. By branch, counted from the lowest at each wavevector, the first 6 carry 26, 30, 19, 9, 5 and 7%, and the other 9 together 4%.", "These are the 8 modes with the largest shares of the heat on this mesh of 2,662 wavevectors, each with its number of equivalent wavevectors, its frequency, speed and lifetime, and their joint share: branch 2 at q = (0, 1/11, 0), ×2, 14 cm⁻¹, 2.5 km/s, 63 ps, 3.1%; branch 3 at q = (1/11, 1/11, 0), ×4, 36 cm⁻¹, 4.6 km/s, 4.7 ps, 1.3%; branch 3 at q = (1/11, 1/11, −1/11), ×4, 41 cm⁻¹, 4.8 km/s, 3.7 ps, 1.1%; branch 1 at q = (0, 1/11, 0), ×2, 10 cm⁻¹, 1.8 km/s, 38 ps, 1.0%; branch 1 at q = (1/11, 0, −1/11), ×2, 16 cm⁻¹, 2.5 km/s, 20 ps, 0.9%; branch 1 at q = (1/11, 1/11, 0), ×4, 21 cm⁻¹, 3.1 km/s, 7.1 ps, 0.9%; branch 3 at q = (0, 1/11, 0), ×2, 29 cm⁻¹, 5.3 km/s, 3.9 ps, 0.8%; branch 1 at q = (0, 1/11, 1/11), ×4, 18 cm⁻¹, 2.7 km/s, 8.2 ps, 0.8%. The modes nearest Γ also stand for the longer waves that the mesh misses, so their shares, and those of the lowest frequencies, depend on the mesh. The four-phonon rates are sampled at random, so the lifetime and share of a mode that is scattered mostly that way can be far off.", "It would be the same with one isotope of each element, and the same by relaxation times, which treat every collision as resisting the flow. Tunnelling between modes gives 44% of it, or 0.64 W/(m K), which is left out of the shares of the heat above. Our own correction for the longest sound waves, which phono3py's mesh samples poorly, gives 4% of the conductivity. In grains of 100 nm, whose walls scatter every phonon, it is 1.40 W/(m K), or 96% as much. Of the heat in those grains, tunnelling aside, half is carried below 77 cm⁻¹ and nine tenths below 141, and the lowest three branches carry 73%. With the bulk crystal's tunnelling, the conductivity within such a grain is 1.19 W/(m K) along a, 0.90 along b and 1.68 along c. Tunnelling isn't calculated again for the mean values with one isotope of each element and in grains, but is held at 0.64 W/(m K). No value is given without four-phonon scattering, since it came out over three times as high or unphysical, as can happen where a mode has almost no three-phonon decay on the mesh.", "By the fitted force constants, the lowest optical mode at Γ is 86 cm⁻¹, moving the atoms mostly along b, with 81% of its kinetic energy on K and 19% on N; and the lowest mode of the waves that double the cell, at q = (0, 0, 1/2), is 47 cm⁻¹, moving the atoms mostly along b, with 82% of its kinetic energy on K and 18% on N.", "At 600 K its phonons are strongly damped. Heat then also shifts their frequencies, which is left out, and can change the value by a third or more. The widths and the four-phonon share may be too high, and the conductivity too low, since the crystal has stiff bonds, with phonons up to 2089 cm⁻¹, and where such bonds swing, as in a molecular ion, this method can overstate four-phonon scattering.", "A separate calculation of its harmonic spectrum, by frozen waves, found no imaginary mode at its own wavevectors.", "The remaining notes are on the crystal's structure and ground state.", "Learned potentials relaxed some other structures of this formula and put them higher, and DFT didn't calculate them, so one may still be lower."]}, "run_times": {"this_property": ["Drawing of randomly displaced supercells: 1 s on 4 vCPUs (AMD EPYC).", "r²SCAN single point, 218 runs: from 5 s (20 atoms, 2×2×2 k-mesh) to 20 s (30 atoms, 12 k-points) on 4 vCPUs (AMD EPYC), summing to 38 min.", "r²SCAN single point, 4 runs (30 atoms, 18 k-points): 5 to 8 s each on 16 vCPUs (AMD EPYC), summing to 28 s.", "r²SCAN DFPT permittivity and Born charges with their ground state (5 atoms, 96 k-points, further k-points of its own for the field's response): 12 s on 4 vCPUs (AMD EPYC).", "phono3py and FourPhonon, phonon Boltzmann transport with three-phonon scattering and randomly sampled four-phonon processes, after a fit of force constants to given forces (5 atoms, 2,662 three-phonon q-points): 5.2 min on 16 vCPUs (Intel Xeon).", "Together these used 4.1 vCPU-hours."]}}